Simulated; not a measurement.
{"fragment": "CO2", "formula": "CO2", "face": "Ir(100)", "about": "Part of a network of reactions for the thermal atomic layer deposition of Ir on itself. The slab was cut from the crystal at rev-vdW-DF2's lattice (a = 3.859 Å), and is 7.7 Å thick, with its lowest 60% of atoms held. In rev-vdW-DF2 its surface energy is 22% above that of the lowest face that was tried, (111). In rev-vdW-DF2's tests of this slab with Cl, CO and an adatom, a finer k-mesh than the energies' moved an energy of adsorption by up to 0.009 eV (0.5%), a wider cell (where the site was the same) by 0.02 eV (0.9%), and more held layers by 0.06 eV (3.3%), where the percentages are of those energies' mean size. This face is as it was cut. A real clean Ir(100) takes on a denser, nearly hexagonal top layer, which many adsorbates undo, and which wasn't calculated.", "method": "Plane-wave PAW DFT. rev-vdW-DF2 made the structures and vibrations, from starts that learned potentials proposed, and r²SCAN+rVV10, optB88-vdW and RPBE are single points on those structures. optB88-vdW is close kin to rev-vdW-DF2, so their agreement shows little, and RPBE has no dispersion, so it binds large fragments too weakly. A star marks what is adsorbed. Each fragment is alone in its cell on a clean face, where a film that grows is crowded and rough. Energies are electronic, with no zero-point energy unless they say so. The slab is Ir80, with its lowest 48 atoms held, in a cell of 1.19 nm² by 25 Å, with a dipole correction. Its k-mesh is 2×2 shifted for structures and 3×3 shifted for energies, which are extrapolated from a Gaussian smearing of 0.2 eV. Each energy had a search for lower electronic states. rev-vdW-DF2's also tested for a magnet, and the other methods have spin only where it found one. Free molecules and solids were relaxed in rev-vdW-DF2 too, in cells and meshes of their own, and each method has one cutoff for them and the slab. Atoms count as bonded within 1.22 times the sum of their covalent radii plus 0.1 Å, and hollows of different stacking aren't told apart. Wavenumbers are with the slab held still, so by the reduced mass the stretch of a bond to one of its atoms is too low, by up to about half where that atom is much the lighter.", "search": "The learned potential PET-MAD relaxed 112 starts, which were made by docking it at random sites. It then tried 64 changes to the lowest. Another learned potential relaxed 144 more starts. DFT relaxed 5 of the proposed structures.", "known_errors": ["Against 9 binding energies of H, O and small molecules on Ru, Rh and Ir, derived from measurements, the mean absolute error was 0.33 eV (29% of the mean size) in rev-vdW-DF2, 0.49 (43%) in r²SCAN+rVV10, 0.33 (29%) in optB88-vdW and 0.29 (25%) in RPBE. In rev-vdW-DF2, all of them were too strong. RPBE's error is mostly that of NH₃ and two alkanes, which it binds too weakly or not at all. In rev-vdW-DF2, 7 differences between them of over 0.2 eV (0.61 on average) were 25% off, and 100% had the right sign. So rev-vdW-DF2 missed our pass mark (0.2 eV and 25%, with differences under 50% off and 85% right in sign). Trends between faces are barely tested. No measured case had a halogen, a precursor or a large ligand, or was on Mo or a compound.", "A random 75 early fragments were searched again, about three times as hard and from another seed. In rev-vdW-DF2 that found a state over 0.1 eV lower (3% of a mean formation energy) in 6 of them, by at most 0.8 eV. The larger ones among them had had about 50 to 65 starts on PET-MAD, where later ones have 112."], "first_starts_that_became_something_else_on_PET-MAD": {"CO* + O*": 4}, "adsorption_energy_eV": {"reaction": "CO2(g) → CO2*", "rev-vdW-DF2": -0.3, "r²SCAN+rVV10": -0.59, "optB88-vdW": -0.24, "RPBE": 0.64, "range": "1.23 eV, 278% of their mean size (0.35 eV without RPBE)", "signs": "differ, but only by RPBE's"}, "formation_energy_eV": {"reaction": "2 H2O(g) + CH4(g) → CO2* + 4 H2(g)", "rev-vdW-DF2": 1.68, "r²SCAN+rVV10": 1.73, "optB88-vdW": 1.63, "RPBE": 2.65, "range": "1.02 eV, 53% of their mean size (0.10 eV without RPBE)", "signs": "agree"}, "desorption": {"about": "Whole, by detailed balance with an ideal gas, assuming that every collision sticks with no barrier, on 15 sites a nm². It may react sooner. The adsorbate's atoms vibrate harmonically on a rigid slab, with imaginary modes and those under 50 cm⁻¹ raised to that, which understates the entropy of what is loosely bound.", "°C": [200, 300, 400], "rev-vdW-DF2_zero_point_change_on_adsorbing_eV": -0.01, "free_energy_of_adsorption_at_10_Pa_eV": {"r²SCAN+rVV10": [0.6, 0.86, 1.11]}, "log10_rate_constant_per_s": {"r²SCAN+rVV10": [10.5, 11.6, 12.3]}, "unbound_at_this_structure_or_too_weakly_bound_for_a_rate_in": ["rev-vdW-DF2", "optB88-vdW", "RPBE"]}, "in_rev-vdW-DF2": {"bonded": "O to 1 Ir; C to 2 Ir; O to 2 Ir", "bonds_to_the_slab_Å": {"O1–Ir(s)": [2.17], "C2–Ir(s)": [2.04, 2.26], "O3–Ir(s)": [2.13, 2.23]}, "own_bonds_Å": {"O1–C2": 1.27, "C2–O3": 1.37}, "bader_charge_e": -0.83, "bader_charges_e": {"O1": -1.0, "C2": 1.11, "O3": -0.94}, "work_function_eV": {"clean": 5.81, "with_it": 5.98}, "d_band_centre_of_the_bonded_atoms_when_clean_eV": -2.02, "largest_move_of_a_slab_atom_Å": 0.18, "wavenumbers_cm-1": "207 220 241 325 371 494 679 903 1336", "poses_and_their_eV_above_it_on_the_structures_mesh": [["C to 1 Ir; O to 1 Ir", -0.02], ["O to 1 Ir; C to 2 Ir; O to 2 Ir", 0.0], ["O to 1 Ir (×2); C to 1 Ir", 0.03], ["no bond to the slab", 0.14]], "structure_Å": "O1 0.00 0.00 2.13; C2 0.86 0.66 1.46; O3 0.84 2.03 1.57; Ir(s) -0.74 -0.19 0.10; Ir(s) 2.15 -0.11 0.08; Ir(s) 2.20 2.64 0.04; Ir(s) -0.66 2.64 0.05"}, "run_times": ["a search for a fragment's poses with the learned potential PET-MAD (83 atoms): 459 s on 16 vCPUs (Intel Xeon).", "relaxations with a learned potential, and not DFT (83 atoms): 17 s on one shared H100.", "rev-vdW-DF2 relaxation of a slab, 6 runs (80 to 83 atoms): 58 to 327 s each on 16 vCPUs (AMD EPYC, Intel Xeon).", "rev-vdW-DF2 single point on a slab, with a search for lower electronic states, 4 runs (80 to 83 atoms): 29 to 641 s each on 16 vCPUs (AMD EPYC).", "r²SCAN+rVV10 single point on a slab, with a search for lower electronic states, 2 runs (80 to 83 atoms): 193 to 483 s each on 16 vCPUs (AMD EPYC, Intel Xeon).", "optB88-vdW single point on a slab, with a search for lower electronic states, 2 runs (80 to 83 atoms): 49 to 73 s each on 16 vCPUs (AMD EPYC).", "RPBE single point on a slab, with a search for lower electronic states, 2 runs (80 to 83 atoms): 56 to 73 s each on 16 vCPUs (AMD EPYC, Intel Xeon).", "rev-vdW-DF2 force constants of an adsorbate by finite differences in the DFT code (83 atoms): 426 s on 16 vCPUs (AMD EPYC)."]}